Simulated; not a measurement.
{"formula": "ErFe2Ge2", "space_group": "I4/mmm", "property": "Bader charges", "method": {"name": "r²SCAN, with Bader's analysis of the density", "program": "our DFT code", "known_error": "In our tests on ten compounds of lanthanides with 4f in the core, our DFT code's charge on the lanthanide was 0.03 to 0.08 e higher than VASP's, and no other element's differed by more."}, "notes": ["A Bader charge is not an oxidation state: in a salt it's usually smaller, and in an alloy it also counts how the atoms share the space.", "Our own script averages the atoms' charges, and gives any maximum of the density on a bond between two like atoms of a non-metal or metalloid to those atoms.", "Electrons between the atoms, as in an electride, count as an atom's unless the density has a maximum there.", "The remaining notes are on the crystal's structure and ground state.", "Er is calculated as trivalent, with its 4f electrons held in the core, so their moment and levels are left out. Its PAW file is pslibrary's, regenerated with an added f projector that was set by agreement with VASP.", "r²SCAN can give a metal moments that are too large, or that the real one lacks, and can choose the wrong order."], "structure": {"cell": {"a": 3.887, "c": 10.851}, "sites": [["Er", "2a", 0, 0, 0], ["Fe", "4d", 0, 0.5, 0.25], ["Ge", "4e", 0, 0, 0.3867]], "relaxed_in": "r²SCAN", "starting_structure": "a calculated one from the Materials Project"}, "values": {"mean_charges_e": {"Er": 1.61, "Fe": 0.17, "Ge": -0.98}, "mean_basin_volumes_Å3": {"Er": 15.6, "Fe": 13.5, "Ge": 19.7}}, "ground_state": {"method": "r²SCAN", "program": "our DFT code", "energy_above_hull_meV_per_atom": 0, "magnetic_order_without_4f_moments": "ferromagnetic"}, "run_times": {"this_property": ["Our DFT code, r²SCAN single point with Bader charges (5 atoms, 1,568 k-points, spin-polarised): 44 s on 4 vCPUs (AMD EPYC)."]}}